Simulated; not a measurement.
{"formula": "CsHgAsO4", "space_group": "P-1", "property": "relaxed structure and formation energy", "method": {"name": "r²SCAN", "program": "dft", "known_error": "On oxides and halides in our tests, it missed measured formation enthalpies by 0.07 eV per atom and volumes by 1% on average. Its competing phases and elements may have used any of our builds. Put on one zero, their energies agreed within 0.13 meV per atom in nine of ten, but about one magnetic run in fifty ended in another state."}, "notes": ["A learned potential took the relaxation's first steps, and DFT finished it. No distortion of lower symmetry was looked for, except any that an order of spins or orbitals brings, so the crystal may be unstable against one.", "The values with spin–orbit coupling rest on a further run, with no atom moved. All the others leave it out.", "The hull is built from a list of measured and predicted phases of these elements, in the same method. Most of those were relaxed by a learned potential and then loosely by DFT, which in a few left the potential's cell as it was.", "A label such as O1 counts that element's sites, in the structure's order.", "Our list of phases has no other structure of this formula, so none was compared.", "The gap in r²SCAN is typically 20 to 30% too narrow, by our tests."], "values": {"formation_energy_eV_per_atom": -1.327, "energy_above_hull_meV_per_atom": 0, "cohesive_energy_eV_per_atom": 3.52, "band_gap_eV": 2.44, "gap_is_direct": false, "least_direct_gap_eV": 2.59, "density_g_per_cm3": 5.68, "volume_Å3_per_atom": 19.73, "magnetic_order": "none", "formation_energy_with_spin_orbit_eV_per_atom": -1.324, "band_gap_with_spin_orbit_eV": 2.43, "least_direct_gap_with_spin_orbit_eV": 2.57, "dimensions_of_bonding": 3, "is_polar": false, "nearest_neighbours_Å": {"As–O": 1.67, "Hg–O": 2.09, "Cs–O": 3.1}, "neighbours": {"Cs": "9 O at 3.10 to 3.70 Å", "Hg": "5 O (2 at 2.09 to 2.11 and 3 at 2.45 to 2.86 Å, the nearest two 165° apart) [1 more O at 3.16 Å]", "As": "4 O (2 at 1.67, 1 at 1.73 and 1 at 1.75 Å) [AsO₄ tetrahedron, angles 105 to 114°]", "O1": "1 As at 1.73 Å, 1 Hg at 2.11 Å (As–O–Hg 105°) and 1 Cs at 3.13 Å", "O2": "1 As at 1.67 Å, 1 Hg at 2.86 Å and 4 Cs (2 at 3.10, 1 at 3.35 and 1 at 3.70 Å)", "O3": "1 As at 1.67 Å, 1 Hg at 2.45 Å (As–O–Hg 114°) and 2 Cs at 3.13 and 3.58 Å", "O4": "1 As at 1.75 Å, 2 Hg at 2.09 and 2.65 Å and 2 Cs at 3.35 and 3.47 Å"}, "shortest_distances_of_other_pairs_Å": {"Hg–As": 3.06, "Hg–Hg": 3.59, "Cs–As": 3.73, "Cs–Hg": 3.88}, "lowest_mixture_of_other_formulas": [{"formula": "Cs5As3O10", "space_group": "P2_12_12_1", "share_of_atoms": 0.514, "formation_energy_eV_per_atom": -1.785, "structure_is_by_analogy": true}, {"formula": "Hg3(AsO4)2", "space_group": "P2_1/c", "share_of_atoms": 0.371, "formation_energy_eV_per_atom": -0.946, "structure_is_from": "the Materials Project"}, {"formula": "HgO", "space_group": "Pnma", "share_of_atoms": 0.114, "formation_energy_eV_per_atom": -0.403, "structure_is_from": "the Materials Project"}], "energy_above_that_mixture_meV_per_atom": -12}, "structure": {"cell": {"a": 5.826, "b": 6.299, "c": 7.86, "alpha": 85.96, "beta": 73.93, "gamma": 86.19}, "sites": [["Cs", "2i", 0.1992, 0.25, 0.0689], ["Hg", "2i", 0.2664, 0.2052, 0.5474], ["As", "2i", 0.2754, 0.7075, 0.3288], ["O", "2i", 0.0541, 0.7323, 0.5256], ["O", "2i", 0.1539, 0.765, 0.1611], ["O", "2i", 0.4358, 0.4761, 0.3154], ["O", "2i", 0.4717, 0.906, 0.3271]], "relaxed_in": "r²SCAN", "before_relaxation": {"source": "a guess, made by putting other elements into another crystal's structure, and relaxing or resizing it with learned potentials", "space_group": "P-1", "cell": {"a": 5.775, "b": 6.288, "c": 7.875, "alpha": 87.36, "beta": 73.13, "gamma": 87.91}, "sites": [["Cs", "2i", 0.194, 0.2477, 0.0682], ["Hg", "2i", 0.2682, 0.2074, 0.5451], ["As", "2i", 0.2766, 0.7073, 0.3284], ["O", "2i", 0.0536, 0.7324, 0.528], ["O", "2i", 0.1525, 0.7579, 0.163], ["O", "2i", 0.4392, 0.4791, 0.3104], ["O", "2i", 0.4785, 0.9086, 0.3254]]}}, "notes_on_the_results": {"notes": ["Through its 5 O, Hg shares edges with 1 Hg and 1 As, and corners with 3 As. Through its 4 O, As shares an edge with 1 Hg, and corners with 3 Hg. That count leaves out Cs.", "The formation energy is relative to bcc Cs, solid Hg, black As (not its usual form) and O₂ molecules.", "The relaxed crystal is itself among the listed phases, one built by analogy with a form of CsPbAsO₄.", "No moments survive from a start with parallel spins.", "The band gap is indirect, from the zone-boundary point k = (0, 0.5, 0.5) to Γ. The least direct gap lies at Γ. Here k is in the reciprocal axes of the conventional cell."]}, "run_times": {"relaxation_and_ground_state": ["The learned potential PET-MAD, first guess at the structure, which DFT may not use (14 atoms): 17 s on 4 vCPUs (AMD EPYC).", "r²SCAN single point, 2 runs (14 atoms): 7 s (40 k-points, spin-polarised) and 15 s (144 k-points) on 16 vCPUs.", "r²SCAN single point (14 atoms, 24 k-points): 13 s on 4 vCPUs (Intel Xeon).", "r²SCAN relaxation (14 atoms, 40 k-points, 8 steps): 7 s on 16 vCPUs (AMD EPYC).", "r²SCAN single point with band energies (14 atoms, 36 k-points, bands at 132 k-points): 22 s on 16 vCPUs (Intel Xeon).", "r²SCAN single point with band energies, 2 runs (14 atoms, 36 k-points): 20 s (bands at 15 k-points) and 25 s (bands at 29 k-points) on 4 vCPUs (Intel Xeon).", "r²SCAN+SOC single point with band energies (14 atoms, 24 k-points, bands at 13 k-points): 11 s on 16 vCPUs (Intel Xeon).", "Together these used 22 vCPU-minutes."]}}